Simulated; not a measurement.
{"formula": "Ti3Ge", "space_group": "Cmcm", "property": "Bader charges", "method": {"name": "r²SCAN, with Bader's analysis of the density", "program": "our DFT code", "known_error": "In our tests on over 100 crystals, our DFT code's and VASP's mean charges of an element differed by 0.01 e in the median, and by about 0.3 e at most, in perchlorates, where our DFT code's match a calculation with all the electrons."}, "notes": ["Sites are numbered by element in the order of the structure's list, and are given only where an element's atoms differ by 0.05 e or more.", "A Bader charge is not an oxidation state: in a salt it's usually smaller, and in an alloy it also counts how the atoms share the space.", "Our own script averages the atoms' charges, and gives any maximum of the density on a bond between two like atoms of a non-metal or metalloid to those atoms.", "Electrons between the atoms, as in an electride, count as an atom's unless the density has a maximum there."], "caution": "The crystal's structure or ground state is in some doubt; see the notes after the results.", "structure": {"cell": {"a": 5.983, "b": 9.436, "c": 4.542}, "sites": [["Ti", "4c", 0, 0.1421, 0.25], ["Ti", "8g", 0.2318, 0.4035, 0.25], ["Ge", "4c", 0, 0.6683, 0.25]], "relaxed_in": "r²SCAN", "starting_structure": "a calculated one from the Open Quantum Materials Database"}, "values": {"mean_charges_e": {"Ti": 0.63, "Ge": -1.88}, "charges_of_unlike_sites_e": {"Ti1": 0.66, "Ti2": 0.61}, "mean_basin_volumes_Å3": {"Ti": 13.5, "Ge": 23.7}}, "ground_state": {"method": "r²SCAN", "program": "our DFT code", "energy_above_hull_meV_per_atom": 47, "magnetic_order": "antiferromagnetic", "kind_of_order_is_decided_in_this_method": false}, "notes_on_the_results": {"notes": ["The remaining notes are on the crystal's structure and ground state.", "The crystal's relaxation began in space group P6_3/mmc with 8 atoms in the primitive cell, and didn't keep that symmetry.", "Another structure of this formula, one built by analogy in space group P4_2/n, lies 41 meV per atom below the crystal.", "Another structure of this formula, one from the Materials Project in space group I-4, lies 31 meV per atom below the crystal.", "The magnetic order is undecided, since the lowest states are too close to rank with confidence. DFT often gives a metal weak moments that the real one lacks, so this one's may not be real."]}, "run_times": {"this_property": ["Our DFT code, r²SCAN single point with Bader charges (16 atoms, 550 k-points, spin-polarised): 1.9 min on 16 vCPUs (AMD EPYC)."]}}